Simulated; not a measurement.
{"formula": "TaPd3", "space_group": "I4/mmm", "property": "relaxed structure and ground state", "method": {"name": "PBE0", "program": "dft", "in_general": "The crystal is relaxed with density functional theory in a plane-wave PAW code, using PBE0, a hybrid functional with a quarter of exact exchange, with spin. DFT starts from a learned potential's guess (PET-MAD or PET-OMat) where that lies near the starting structure, and from the starting structure too where the guess goes far. A few collinear magnetic orders are tried wherever a moment survives, and the relaxation keeps the starting symmetry unless such an order lowers it. All this is at 0 K, for perfectly ordered crystals, without zero-point energy, spin–orbit coupling, a Hubbard U or long-range dispersion forces. Here r²SCAN relaxes each crystal first and searches its magnetic orders. PBE0 then relaxes it again on a coarser k-mesh, and its energy is corrected to the usual mesh by the change that r²SCAN shows between the two. In HSE06, where we tested it, that leaves an error of about 2 meV per atom in an insulator, and up to 20 in a metal. Where both functionals give a crystal no moments and a gap of over 0.15 eV, and r²SCAN shows that the coarser mesh displaces its structure, that is corrected in the same way."}, "notes": ["PBE0 began from r²SCAN's result, and ran on a coarser k-mesh. Its energy is corrected to the usual mesh by the change that r²SCAN shows between the two, which in a metal leaves it uncertain by 5 to 20 meV per atom."], "values": {"volume_Å3_per_atom": 15.12, "density_g_per_cm3": 13.74, "formation_energy_eV_per_atom": -0.609, "band_gap_eV": 0.0, "magnetic_order": "none"}, "structure": {"cell": {"a": 3.89, "c": 7.993}, "sites": [["Ta", "2a", 0, 0, 0], ["Pd", "2b", 0, 0, 0.5], ["Pd", "4d", 0, 0.5, 0.25]], "relaxed_in": "PBE0", "starting_structure": "a measured one from the Crystallography Open Database", "before_relaxation": {"space_group": "I4/mmm", "cell": {"a": 3.88, "c": 7.978}, "sites": [["Ta", "2a", 0, 0, 0], ["Pd", "2b", 0, 0, 0.5], ["Pd", "4d", 0, 0.5, 0.25]]}}, "measured": ["Measured at an unlisted temperature: a = 3.880 Å and c = 7.978 Å (Transactions of the Metallurgical Society of AIME 227, 1028, 1963; COD 1523443). The relaxed volume is 0.7% larger."], "notes_on_the_results": {"notes": ["Relaxed TaPd₃: space group I4/mmm, 4 atoms in the primitive cell, 15.12 Å³ per atom, 13.74 g/cm³", "Neighbours: Ta has 12 Pd (4 at 2.75 and 8 at 2.79 Å) [cuboctahedron]. Pd1 has 4 Ta at 2.75 Å and 8 Pd at 2.79 Å [cuboctahedron]. Pd2 has 8 Pd (4 at 2.75 and 4 at 2.79 Å) and 4 Ta at 2.79 Å [cuboctahedron]. The shortest Ta–Ta distance is 3.89 Å.", "Formation energy: −0.609 eV per atom, from bcc Ta (space group Im-3m) and fcc Pd (space group Fm-3m, ferromagnetic in the lowest state that our search found in PBE0, unlike the real metal).", "Magnetism: no moments. No lower state with moments came from a search in r²SCAN, or from a start with high spins in PBE0.", "r²SCAN had relaxed the crystal to 15.18 Å³ per atom.", "Band gap (PBE0): none, so it is a metal."]}, "run_times": {"this_calculation": ["r²SCAN single point, 10 runs: from 3 s (4 atoms, 600 k-points, light settings) to 18 s (4 atoms, 3,456 k-points) on 4 vCPUs, summing to 78 s.", "r²SCAN relaxation (4 atoms, 600 k-points, 3 steps): 6 s on 4 vCPUs (Intel Xeon 6975P-C).", "r²SCAN relaxation (4 atoms, 3,456 k-points, 4 steps): 12 s on 16 vCPUs (AMD EPYC).", "PBE0 single point, 3 runs (4 atoms, 432 k-points): from 66 s to 2.7 min (spin-polarised) on 16 vCPUs, summing to 6.3 min.", "PBE0 relaxation (4 atoms, 432 k-points, 4 steps): 3.2 min on 16 vCPUs (Intel Xeon).", "Together these used 2.7 vCPU-hours."]}}